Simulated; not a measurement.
{"formula": "La4O4Se2S", "space_group": "Amm2", "property": "Seebeck coefficient against doping and temperature", "of": {"carriers": "holes"}, "method": {"name": "Boltzmann equation at a constant relaxation time, on r²SCAN's bands with spin–orbit coupling", "program": "The DFT code and BoltzTraP2 26.3.1", "known_error": "In our only tests with gaps over 1 eV in r²SCAN, on three oxides and TiCoSb, whose gaps reach 2.2 eV, it fell short of all 14 measured coefficients, typically by a third. Our checks add no k-points between the lines that a note describes, so a value can occasionally be off by several times what they show, above all where many bands cross near an edge, as in a supercell."}, "notes": ["Each mass is that of one parabolic band with as many holes and the same conductivity or Seebeck coefficient.", "While one sign of carrier conducts, the coefficient depends on how the relaxation time changes with energy, and not on its length. The second set of values has scattering in proportion to the density of states, which in doped crystals missed measurements by more, nearly always falling short, and sometimes had the wrong sign.", "Doping only moves the Fermi level in the static crystal's bands, which is crude at 10²¹ per cm³. Phonon drag and polarons are left out, and whether the crystal can be so doped or so heated isn't calculated.", "The remaining notes are on the crystal's structure and ground state.", "The gap in r²SCAN is typically 20 to 30% too narrow, by our tests."], "caution": "Some of these results are doubtful; see the notes after them.", "structure": {"cell": {"a": 8.497, "b": 4.082, "c": 13.141}, "sites": [["La", "2a", 0, 0, 0], ["La", "2b", 0.5, 0, 0.0249], ["La", "4c", 0.2326, 0, 0.6913], ["O", "2a", 0, 0, 0.5889], ["O", "2b", 0.5, 0, 0.6232], ["O", "4c", 0.2415, 0, 0.0948], ["Se", "4c", 0.3543, 0, 0.3633], ["S", "2a", 0, 0, 0.3149]], "relaxed_in": "r²SCAN", "starting_structure": "a calculated one, made by putting other elements into a structure from the Materials Project or the Crystallography Open Database and relaxing it with the learned potential PET-OMat"}, "values": {"net_doping_per_cm3": [1e+18, 1e+19, 1e+20, 1e+21], "seebeck_coefficient_microvolt_per_K": {"300 K": [566, 371, 196, 117], "600 K": [716, 518, 327, 158], "900 K": [767, 569, 372, 179]}, "seebeck_coefficient_with_scattering_by_density_of_states_microvolt_per_K": {"300 K": [488, 293, 117, 53], "600 K": [609, 412, 225, 111], "900 K": [692, 495, 302, 147]}, "seebeck_coefficient_by_axis_microvolt_per_K": {"a": {"300 K": [null, 403, 252, 168], "600 K": [788, 590, 394, 189], "900 K": [806, 607, 408, 198]}, "b": {"300 K": [557, 361, 178, 55], "600 K": [662, 464, 271, 110], "900 K": [720, 522, 326, 146]}, "c": {"300 K": [548, 352, 168, null], "600 K": [641, 443, 248, 74], "900 K": [686, 488, 291, 101]}}, "conductivity_over_relaxation_time_1e18_per_ohm_m_s": {"300 K": [0.023, 0.23, 2.2, 22], "600 K": [0.022, 0.22, 2.2, 22], "900 K": [0.021, 0.21, 2.1, 21]}, "conductivity_over_relaxation_time_by_axis_1e18_per_ohm_m_s": {"a": {"300 K": [null, 0.17, 1.7, 38], "600 K": [0.029, 0.29, 3.1, 42], "900 K": [0.036, 0.37, 3.7, 42]}, "b": {"300 K": [0.044, 0.44, 4.3, 26], "600 K": [0.033, 0.33, 3.1, 22], "900 K": [0.025, 0.25, 2.4, 19]}, "c": {"300 K": [0.007, 0.069, 0.65, null], "600 K": [0.0046, 0.046, 0.43, 2.6], "900 K": [0.0031, 0.031, 0.29, 2.0]}}, "undoped_seebeck_coefficient_microvolt_per_K": {"900 K": -580}, "undoped_seebeck_coefficient_with_scattering_by_density_of_states_microvolt_per_K": {"900 K": -927}, "undoped_seebeck_coefficient_by_axis_microvolt_per_K": {"a": {"900 K": -798}, "b": {"900 K": 706}, "c": {"900 K": null}}, "undoped_conductivity_over_relaxation_time_1e18_per_ohm_m_s": {"900 K": 9e-05}, "undoped_conductivity_over_relaxation_time_by_axis_1e18_per_ohm_m_s": {"a": {"900 K": 0.00023}, "b": {"900 K": 3.5e-05}, "c": {"900 K": 6.2e-06}}, "undoped_carriers_of_each_sign_per_cm3": {"900 K": 1100000000000000.0}, "fermi_level_below_the_valence_band_top_eV": {"300 K": [-0.1, -0.04, 0.03, 0.16], "600 K": [-0.27, -0.15, -0.03, 0.13], "900 K": [-0.47, -0.29, -0.11, 0.1]}, "conductivity_mass_in_electron_masses": {"300 K": [1.2, 1.2, 1.3, 1.3], "600 K": [1.3, 1.3, 1.3, 1.3], "900 K": [1.3, 1.3, 1.3, 1.3]}, "seebeck_mass_in_electron_masses": {"300 K": [1.8, 1.8, 2.0, 4.4], "600 K": [2.8, 2.8, 2.9, 3.3], "900 K": [2.8, 2.8, 2.8, 2.7]}, "highest_power_factor_over_relaxation_time_1e10_W_per_m_K2_s": {"300 K": 31, "600 K": 56, "900 K": 67}, "doping_at_that_power_factor_per_cm3": {"300 K": 1e+21, "600 K": 1e+21, "900 K": 1e+21}, "seebeck_coefficient_at_that_power_factor_microvolt_per_K": {"300 K": 117, "600 K": 158, "900 K": 179}, "gap_of_these_bands_eV": 1.92}, "ground_state": {"method": "r²SCAN", "program": "dft", "energy_above_hull_meV_per_atom": 2, "magnetic_order": "none"}, "notes_on_the_results": {"notes": ["The bands have a gap of 1.92 eV, against a gap of 1.96 eV without spin–orbit coupling. r²SCAN puts empty f bands too low and filled ones too high, so these results would be unreliable if the narrow f bands of La lay near a band edge, which this calculation doesn't tell.", "Within 0.3 eV of their top, the valence bands have maxima at the zone-boundary point k = (0.5, 0, 0) (one valley), at a point near k = (0.5, 0.28, 0.99) (2 valleys, 0.15 eV lower) and at the zone-boundary point k = (0.5, 0, 0) (one valley, 0.17 eV lower). Here k is in the reciprocal axes of the conventional cell. Valleys with a barrier of under 15 meV between them count as one. Where two bands cross, the interpolation can make the crossing look like a valley.", "The sums count the calculated bands' states within 1.2 eV of the band edges, with BoltzTraP2's limit on the Fermi function's argument (fd._FD_XMAX) set to 60. For the second set, our script finds the mean squared velocity at each energy in bins of 0.005 meV, on up to eight randomly shifted k-meshes.", "BoltzTraP2 interpolated the bands from 2,319 k-points that symmetry leaves distinct, and misses further points near the edges by about 1 meV. The crystal's lattice planes lie up to 8.5 Å apart, so each k-point near a band edge was put on a line of 12 across the zone, at right angles to those planes. As a check, the sums were repeated with lines of half as many, and with a Fourier series that is smoother from one line to the next, each time with other random shifts. That changes the given tables of Seebeck coefficients and conductivities by 5% or less, with a coefficient's size taken as at least 86 μV/K and at most 500. Any that it changes by over 5%, or doesn't give, is null, as is an axis's coefficient wherever its conductivity is. So is any mass or power factor that rests on one, or itself changes by over 10%, or whose best doping isn't settled.", "The undoped values hang on the gap, and the coefficient above all on the assumption that electrons and holes have the same relaxation time. At 900 K they hold only for a perfect crystal, since a real one's defects can outnumber so few carriers. At 300 and 600 K so few carriers cross the gap that they aren't given.", "The values without an axis are for grains of all orientations side by side. It can conduct under 5% as well along c as it does at best, so the coefficient there is of little use.", "The highest power factor is sought among the dopings of 10¹⁷ to 10²¹ per cm³ that give the coefficient the carriers' own sign, and leave the Fermi level within 0.5 eV of the gap. At 300, 600 and 900 K it is still rising at one of those limits."]}, "run_times": {"this_property": ["r²SCAN+SOC single point with band energies, 4 runs (11 atoms, 48 k-points): from 18 s (bands at 40 k-points) to 61 s (bands at 249 k-points) on 16 vCPUs (AMD EPYC), summing to 3.0 min.", "r²SCAN+SOC single point with band energies, 8 runs (11 atoms, 48 k-points): from 2.2 min (bands at 222 k-points) to 4.4 min (bands at 221 k-points) on 16 vCPUs (Intel Xeon), summing to 28 min.", "BoltzTraP2, band interpolation and Boltzmann transport, 3 runs (11 atoms, 14 bands): from 47 s to 99 s (both of those: 2,319 irreducible k-points) on 4 vCPUs (AMD EPYC), summing to 3.9 min.", "BoltzTraP2, band interpolation and search for valleys (11 atoms, 14 bands, 550 irreducible k-points): 13 s on 4 vCPUs (AMD EPYC).", "Together these used 8.6 vCPU-hours."]}}